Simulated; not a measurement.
{"formula": "Ce3Ni13B2", "space_group": "P6/mmm", "property": "electric field gradients and quadrupole couplings", "method": {"name": "r²SCAN", "program": "our DFT code", "known_error": "In our tests on 74 crystals, none a known magnet or with a U, 83 quadrupole couplings lay typically 10% from the measured ones, but small ones can be far off, and in four salts with nearly degenerate d orbitals Fe's Mössbauer splittings were mostly 1.6 to 3 times too large."}, "notes": ["The gradients are for atoms at rest. Vzz is the tensor's principal value of largest size. A coupling is the size of eQVzz/h, for the isotope's tabulated quadrupole moment Q (Stone, IAEA, INDC(NDS)-0833, 2021). A site's number counts its element's sites in the structure's order.", "Spin–orbit coupling is left out, which can move the gradients at and beside Ce. In our tests it moved some heavy elements' by next to nothing, and Bi's in Bi₂Se₃ by over half.", "The gradients are those of the magnetic state, whose order, uneven filling of the orbitals or slight distortion can give a site a gradient or an asymmetry that the structure's symmetry forbids. Where it makes a site's atoms differ, the largest is given. An NQR line leaves out the hyperfine field of that order, which would split it.", "The remaining notes are on the crystal's structure and ground state.", "r²SCAN leaves the 4f electron of trivalent Ce at the Fermi level, which can make an insulator a metal. A partly filled 4f shell has several states in r²SCAN, and a calculation can end in one that is up to 0.1 eV per atom above the lowest."], "caution": "Some of these results are doubtful; see the notes after them.", "structure": {"cell": {"a": 4.916, "c": 10.931}, "sites": [["Ce", "1a", 0, 0, 0], ["Ce", "2e", 0, 0, 0.3322], ["Ni", "3g", 0.5, 0, 0.5], ["Ni", "4h", "1/3", "2/3", 0.3183], ["Ni", "6i", 0.5, 0, 0.1333], ["B", "2c", "1/3", "2/3", 0]], "relaxed_in": "r²SCAN", "starting_structure": "a calculated one from the Materials Project"}, "values": {"sites": {"Ce1": {"Vzz_1e21_V_per_m2": null}, "Ce2": {"Vzz_1e21_V_per_m2": null}, "Ni1": {"Vzz_1e21_V_per_m2": -4.97, "asymmetry": 0.72, "isotope": "61Ni", "quadrupole_coupling_size_MHz": 19.5, "highest_NQR_line_MHz": 10.5}, "Ni2": {"Vzz_1e21_V_per_m2": -3.1, "asymmetry": 0.0, "isotope": "61Ni", "quadrupole_coupling_size_MHz": 12.1, "highest_NQR_line_MHz": 6.07}, "Ni3": {"Vzz_1e21_V_per_m2": -3.83, "asymmetry": 0.67, "isotope": "61Ni", "quadrupole_coupling_size_MHz": 15.0, "highest_NQR_line_MHz": 8.05}, "B": {"Vzz_1e21_V_per_m2": -0.53, "asymmetry": 0.0, "Vzz_axis": "along c", "isotope": "11B", "quadrupole_coupling_size_MHz": 0.524, "highest_NQR_line_MHz": 0.262}}}, "ground_state": {"method": "r²SCAN", "program": "our DFT code", "energy_above_hull_meV_per_atom": 10, "magnetic_order": "ferrimagnetic", "kind_of_order_is_decided_in_this_method": false}, "notes_on_the_results": {"notes": ["In 10²¹ V/m², Vzz comes out as +25.1 (asymmetry 0.00) at Ce1 and +11.0 (asymmetry 0.00) at Ce2. That isn't given as a value, since the f shell may be partly filled, and this calculation can't be relied on for which of its orbitals are filled.", "By Löwdin's projections, B's p orbital along the axis of Vzz holds 1.02 electrons, and the two across it 0.88 each on average. These counts move charge from anions to cations, so they compare only between sites with like neighbours, and to about 0.03 electron. In our tests an imbalance of under 0.2 electron followed the gradient poorly.", "The gradient at Ni1, Ni2 and Ni3 is less sure than the known error says. In our repeats of gradients over 0.3 × 10²¹ V/m² that passed our other checks, our DFT code's and VASP's sizes differed by over a quarter at 17 of 48 sites of Ni and 12 of 44 of Ir, against 4% of all others.", "At Ni1, Ni2 and Ni3, a coarser mesh of k-points may change the gradient by up to a quarter, or by 0.04 × 10²¹ V/m² where it is small.", "The remaining notes are on the crystal's structure and ground state.", "DFT often gives a metal weak moments that the real one lacks, so this one's may not be real."]}, "run_times": {"this_property": ["Our DFT code, r²SCAN single point with electric field gradients, 2 runs (18 atoms, spin-polarised): 73 s (500 k-points) and 2.7 min (1,014 k-points) on 16 vCPUs (AMD EPYC).", "Our DFT code, r²SCAN single point (18 atoms, 600 k-points, spin-polarised): 1.9 min on 16 vCPUs (AMD EPYC).", "Together these used 93 vCPU-minutes."]}}